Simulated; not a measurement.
{"formula": "HoRh", "space_group": "Pm-3m", "property": "relaxed structure and ground state", "method": {"name": "vdW-DF-cx", "program": "VASP 6.6.1", "in_general": "The crystal is relaxed with density functional theory in VASP, a plane-wave PAW code, using vdW-DF-cx, a nonlocal van der Waals functional, with spin. DFT starts from a learned potential's guess (PET-MAD or PET-OMat) where that lies near the starting structure, and from the starting structure too where the guess goes far. A few collinear magnetic orders are tried wherever a moment survives, and the relaxation keeps the starting symmetry unless such an order lowers it. All this is at 0 K, for perfectly ordered crystals, without zero-point energy, spin–orbit coupling or a Hubbard U. VASP gives the energies, forces and stresses, and our own optimiser moves the atoms and the cell, with the stress corrected for the finite cutoff.", "caveats": ["Holding 4f in the core can leave false steps in formation energy against La and Lu, which keep it in the valence. We haven't measured them in vdW-DF-cx. A frozen 4f shell overstates the lanthanides' contraction. In our r²SCAN tests against measured cells, insulators' volumes were typically 2% too large with Pr or Nd and 1 to 2% too small with Dy to Tm, against 0.5% too large with Y, La or Lu.", "Our PAW files hold the 4f electrons of Ho in the core, as those of a trivalent ion, so its 4f moments and levels are left out unless a method treats that shell by name."]}, "notes": ["Ho is calculated as trivalent, with its 4f electrons held in the core, so their moment and levels are left out.", "Holding 4f in the core can leave false steps in formation energy against La and Lu, which keep it in the valence. We haven't measured them in vdW-DF-cx. A frozen 4f shell overstates the lanthanides' contraction. In our r²SCAN tests against measured cells, insulators' volumes were typically 2% too large with Pr or Nd and 1 to 2% too small with Dy to Tm, against 0.5% too large with Y, La or Lu."], "values": {"volume_Å3_per_atom": 18.98, "density_g_per_cm3": 11.72, "formation_energy_eV_per_atom": -0.902, "band_gap_eV": 0.0, "magnetic_order_without_4f_moments": "none"}, "structure": {"cell": {"a": 3.361}, "sites": [["Ho", "1a", 0, 0, 0], ["Rh", "1b", 0.5, 0.5, 0.5]], "relaxed_in": "vdW-DF-cx", "starting_structure": "a measured one from the Crystallography Open Database", "before_relaxation": {"space_group": "Pm-3m", "cell": {"a": 3.377}, "sites": [["Ho", "1a", 0, 0, 0], ["Rh", "1b", 0.5, 0.5, 0.5]]}}, "measured": ["Measured at an unlisted temperature: a = 3.377 Å (Chamard-Bois et al., Solid State Communications 10, 685, 1972; COD 1523385). The relaxed volume is 1.4% smaller."], "notes_on_the_results": {"notes": ["Relaxed HoRh: space group Pm-3m, 2 atoms in the primitive cell, 18.98 Å³ per atom, 11.72 g/cm³", "Neighbours: Ho has 8 Rh at 2.91 Å and 6 Ho at 3.36 Å. Rh has 8 Ho at 2.91 Å and 6 Rh at 3.36 Å.", "Formation energy: −0.902 eV per atom, from hcp Ho (space group P6_3/mmc) and fcc Rh (space group Fm-3m).", "Magnetism: no moments. No lower state came from starting with parallel spins. Ho's 4f moment is left out, since its 4f electrons are held in the core.", "Band gap (vdW-DF-cx): none, so it is a metal. The density of states at the Fermi level, averaged over about 0.1 eV, is 0.45 per eV per atom."]}, "run_times": {"this_calculation": ["VASP, vdW-DF-cx single point, 3 runs (2 atoms, light settings): from 12 s (11×11×11 k-mesh) to 27 s (11×11×11 k-mesh, spin-polarised) on 16 vCPUs, summing to 52 s.", "The learned potential PET-OMat, finite-difference Hessian to precondition DFT's relaxation, 2 runs (2 atoms): 7 to 8 s each on 4 vCPUs (AMD EPYC).", "VASP, vdW-DF-cx relaxation, 2 runs (2 atoms, 3 steps): 50 s (1,372 k-points) and 54 s (2,916 k-points) on 16 vCPUs (AMD EPYC).", "VASP, vdW-DF-cx single point with band energies (2 atoms, 1,024 k-points, bands at 118 k-points): 20 s on 16 vCPUs (Intel Xeon).", "Together these used 48 vCPU-minutes."]}}